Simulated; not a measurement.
{"formula": "MgZn2V3O8", "space_group": "C2/m", "property": "Bader charges", "method": {"name": "r²SCAN+U (U = 1 eV on V), with Bader's analysis of the density", "program": "our DFT code", "known_error": "In our tests on over 100 crystals, our DFT code's and VASP's mean charges of an element differed by 0.01 e in the median, and by about 0.3 e at most, in perchlorates, where our DFT code's match a calculation with all the electrons."}, "notes": ["Sites are numbered by element in the order of the structure's list, and are given only where an element's atoms differ by 0.05 e or more.", "A Bader charge is not an oxidation state: in a salt it's usually smaller, and in an alloy it also counts how the atoms share the space.", "Our own script averages the atoms' charges, and gives any maximum of the density on a bond between two like atoms of a non-metal or metalloid to those atoms.", "The remaining notes are on the crystal's structure and ground state.", "In our tests on oxides, the gap in r²SCAN with a U missed measured ones by 0.5 eV on average, and was about as often too wide as too narrow.", "r²SCAN+U can choose the wrong magnetic order, or give one to a crystal that really has none."], "caution": "The crystal's structure or ground state is in some doubt; see the notes after the results.", "values": {"mean_charges_e": {"Mg": 1.75, "Zn": 1.35, "V": 2.03, "O": -1.32}, "charges_of_unlike_sites_e": {"V1": 2.15, "V2": 1.97, "O1": -1.27, "O2": -1.35, "O3": -1.32}, "mean_basin_volumes_Å3": {"Mg": 4.4, "Zn": 10.6, "V": 7.4, "O": 12.4}}, "structure": {"cell": {"a": 10.107, "b": 5.939, "c": 5.987, "beta": 125.23}, "sites": [["Mg", "2a", 0, 0, 0], ["Zn", "4i", 0.3755, 0, 0.1328], ["V", "2c", 0, 0, 0.5], ["V", "4f", 0.25, 0.25, 0.5], ["O", "4i", 0.2352, 0, 0.7264], ["O", "4i", 0.246, 0, 0.2777], ["O", "8j", 0.0103, 0.2279, 0.2699]], "relaxed_in": "r²SCAN+U (U = 1 eV on V)", "starting_structure": "a calculated one from the Materials Project"}, "ground_state": {"method": "r²SCAN+U", "program": "our DFT code", "energy_above_hull_meV_per_atom": 0, "magnetic_order": "antiferromagnetic"}, "notes_on_the_results": {"notes": ["The remaining notes are on the crystal's structure and ground state.", "The crystal's relaxation began in space group P-1 with 14 atoms in the primitive cell, and ended within 0.03 Å of the higher symmetry of space group C2/m.", "In its magnetic order, a distortion shifts atoms by up to 0.03 Å, which is averaged out in the structure that is given."]}, "run_times": {"this_property": ["Our DFT code, r²SCAN+U single point with Bader charges (28 atoms, 168 k-points, spin-polarised): 2.7 min on 16 vCPUs (AMD EPYC)."]}}